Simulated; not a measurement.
{"formula": "ZnInGaO4", "space_group": "R3m", "property": "point defect", "of": {"defect": "Hf on In's site"}, "method": {"name": "r²SCAN supercell at one k-point, searched from several starting structures in PBEsol, relaxed in VASP, given its energies by single points in our DFT code, corrected for its size, and set against HSE06's band edges, with VASP's changes of energy in a larger supercell of 175 atoms", "program": "VASP 6.6.1 for the supercells' structures, with our DFT code for their energies, our DFT code for the band edges and the permittivity, and pydefect 0.10.1 for the correction", "known_error": "Twenty donors' levels were 0.15 eV from measured ones on average, but the seven deeper than 0.1 eV were 0.4 off and the worst 1.4; formation energies were 0.5 eV off for Schottky and Frenkel pairs, nearly all in halides, and a like calculation of neutral oxygen vacancies was 0.8 eV off; those tests had no larger supercell. All those tests but the oxygen vacancies' had VASP's energies for the supercells, and not our DFT code's. The cells weren't relaxed again in our DFT code, which would usually change the energies only slightly."}, "notes": ["Charges from +1 to −1 were calculated, in a supercell of 63 atoms whose images lie 9.9 Å apart. There, at one mean-value k-point, away from Γ, VASP relaxed ten defect structures with PBEsol, and then, with r²SCAN, the best at each charge that the defect held. A relaxation stops, often at its first step in the second functional, once it is predicted to gain under 4 meV more in the first or 8 meV in the second, and that gain is counted. One that runs out of steps may have up to 50 meV left. The size correction (after Kumagai and Oba) uses a static permittivity of 9.4 to 13.0 by axis.", "The remaining notes are on the crystal's structure and ground state.", "The gap of an oxide of Zn, Cd, In or tetravalent Sn in r²SCAN is often half the real one."], "caution": "Some of these results are doubtful; see the notes after them.", "structure": {"cell": {"a": 3.311, "c": 25.764}, "sites": [["Zn", "3a", 0, 0, 0], ["In", "3a", 0, 0, 0.2157], ["Ga", "3a", 0, 0, 0.4316], ["O", "3a", 0, 0, 0.0977], ["O", "3a", 0, 0, 0.3553], ["O", "3a", 0, 0, 0.5074], ["O", "3a", 0, 0, 0.9235]], "relaxed_in": "r²SCAN", "starting_structure": "a calculated one from the Materials Project"}, "values": {"host_band_gap_eV": 3.01, "stable_charges": [1, 0], "further_charges_may_be_stable": true, "transition_levels": [{"charges": "+1/0", "above_valence_band_eV": 2.98, "below_conduction_band_eV": 0.03, "kind": "shallow donor"}], "formation_energy_with_fermi_level_at_valence_band_top_eV": {"+1": -2.31, "0": 0.67}, "formation_energy_with_fermi_level_in_mid_gap_eV": -0.8, "growth_for_these_energies": {"favours_the_defect": "most", "chemical_potentials_from_elements_at_0_K_eV": {"Hf": -5.27, "In": -0.03}, "in_equilibrium_with": ["the phases into which the crystal would decompose, in its place", "solid ZnO from the Materials Project", "solid ZnGa₂O₄ from the Materials Project", "solid HfO₂ from the Materials Project", "solid InO from Alexandria"]}}, "ground_state": {"method": "r²SCAN", "program": "our DFT code", "energy_above_hull_meV_per_atom": 22, "magnetic_order": "none"}, "notes_on_the_results": {"notes": ["Aligned by the mean electrostatic potential, HSE06's valence-band top lies 0.96 eV below r²SCAN's, and its conduction-band bottom 0.29 eV above r²SCAN's, whose gap is 1.76 eV with the supercell's settings. Unless it is said below, a deep level stays put while those edges move, so its depth changes by that edge's shift.", "The formation energies and levels are from single points in our DFT code with r²SCAN, at the same k-point, on the structures that VASP relaxed: the perfect cell's and the defect's at a charge of +1. The elements' energies are our DFT code's too, as the chemical potentials are. The structures, the spins, the orbitals that decide which states count, the band masses and the changes in the larger supercell are VASP's. So are r²SCAN's own gap and band edges above.", "With r²SCAN, VASP also relaxed the states that are stable or nearly so in a larger supercell, of 175 atoms whose images lie 12.8 Å apart, and corrected them likewise. That changed their energies by −0.01 eV at +1. The results include those changes, while the structures and any other state's energy are the first cell's. Counting from the valence-band top, the first cell alone gave (+1/0) shallow, about 0.029 eV from the conduction-band bottom by a hydrogen-like model.", "The level (+1/0) is shallow: no deeper state of its electron was found by a search that began in PBEsol, and a hydrogen-like model with a calculated band mass of 0.23 free-electron masses binds it by roughly 0.029 eV.", "At a charge of +1, it has 6 O at 2.11 Å, where In had 6 O at 2.19 Å.", "These energies put the crystal 22 meV per atom above its competing phases of other formulas, which is within the functional's error, so it is taken as level with them, which narrows the chemical potentials' range or fixes them.", "Where Hf has a partly filled d or f shell, its levels are less sure, since r²SCAN misplaces such a shell. At a charge of −1 each of the search's usual starting structures that settled in PBEsol left the extra electrons in its conduction band, which lies too low, or just below it, in an orbital that reaches far from the defect. In the perfect supercell, the best of nine other k-points puts the lowest empty level 1.12 eV higher than the usual one does. So four distorted starting structures were relaxed again at that k-point, whose total energies can't be set against the usual one's. None gave a settled structure with those electrons localised below the usual k-point's conduction band. A DX centre isn't ruled out.", "O₂ is taken as no richer than at 1000 K and 1 bar, and all else is at 0 K. With the Fermi level less than 2.31 eV above the valence-band top its energy is below zero, so it would form until it had pushed the Fermi level back.", "Only the nearest neighbours are listed, so longer bonds may be left out. HSE06 often makes so wide a gap too narrow, by a few tenths of an eV or, in the widest, by over 2 eV, so levels may lie further from one edge or both than is given, and one just inside the true gap may be missed. The edges' error also passes into the formation energies of charged states, and of those with a shallow or localised carrier."]}, "run_times": {"this_property": ["Our DFT code, r²SCAN single point, 3 runs: from 4 s (7 atoms, 121 k-points) to 48 s (63 atoms, 1 k-point, charged cell) on 4 vCPUs, summing to 66 s.", "Our DFT code, HSE06 single point with band energies (7 atoms, 121 k-points, bands at 3 k-points): 31 s on 16 vCPUs (AMD EPYC).", "Our DFT code, r²SCAN single point with band energies (7 atoms, 432 k-points, bands at 4 k-points): 5 s on 4 vCPUs (AMD EPYC).", "Our DFT code, r²SCAN DFPT Γ-point phonons, permittivity and Born charges with their ground state (7 atoms, 256 k-points, 256-point k-mesh for the density and further k-points of its own for the field's response): 15 s on 16 vCPUs (AMD EPYC).", "pydefect, finite-size charge corrections, 10 runs: 3 to 4 s each on 4 vCPUs (AMD EPYC), summing to 31 s.", "Its runs, timed or not, include those on the perfect crystal, and any on an element, but not those behind its hull of competing phases."]}}